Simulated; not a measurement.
{"formula": "Mo", "space_group": "Im-3m", "property": "plasma frequency and Fermi velocity", "method": {"name": "r²SCAN", "program": "The DFT code and BoltzTraP2 26.3.1", "known_error": "In our tests on 28 metals, its plasma frequencies missed the measured ones by 13% in the median and were mostly too high, most of all in the magnets Fe and FeSn, at 1.7 and 2.6 times the measured."}, "notes": ["BoltzTraP2 interpolated the bands from 413 irreducible k-points. The sums over the Fermi surface are at 300 K, without spin–orbit coupling. The plasma frequency is Drude's, unscreened. All electrons are taken to have one mean free path λ, which isn't calculated. Correlations that make electrons heavier are left out."], "structure": {"cell": {"a": 3.151}, "sites": [["Mo", "2a", 0, 0, 0]], "relaxed_in": "r²SCAN", "starting_structure": "a measured one from the Crystallography Open Database"}, "values": {"plasma_frequency_eV": 8.65, "rms_fermi_velocity_1e5_m_per_s": 9.04, "resistivity_times_mean_free_path_1e-16_ohm_m2": 6.22}, "measured": ["The measured plasma energy is 7.46 eV, by Drude fit to optical constants (assessed by Ordal et al., Applied Optics, 1985).", "Measured: plasma energy 7.2 eV (295 K, Drude fit).", "Measured on Mo (Im-3m): product of resistivity and mean free path 6.2 10⁻¹⁶ Ω m² (film, 295 K, by Fuchs' model, Fuchs-Sondheimer fit of resistivity against thickness).", "Measured on Mo (Im-3m): product of resistivity and mean free path 7.7 10⁻¹⁶ Ω m² (film, 295 K, by Fuchs' model, Fuchs-Sondheimer fit of resistivity against thickness)."], "ground_state": {"method": "r²SCAN", "program": "dft", "energy_above_hull_meV_per_atom": 0, "magnetic_order": "none"}, "run_times": {"this_property": ["r²SCAN single point with band energies, 3 runs (1 atom, 14×14×14 k-mesh): from 1 s (bands at 165 k-points) to 2 s (bands at 413 k-points) on 4 vCPUs (AMD EPYC), summing to 4 s.", "BoltzTraP2, band interpolation and Boltzmann transport, 2 runs (1 atom, 3 bands): 8 s (165 irreducible k-points) and 9 s (413 irreducible k-points) on 4 vCPUs (Intel Xeon).", "Together these used 84 vCPU-seconds."]}}